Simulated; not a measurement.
{"formula": "NiCrTe3", "space_group": "R-3", "property": "band gap", "method": {"name": "HSE06, without phonons or spin–orbit coupling", "program": "dft", "known_error": "In our tests HSE06 left no gap in two magnets that are measured to have one of about 1 eV or more."}, "notes": ["The calculation keeps the crystal's symmetry, so it could miss a gap that needs orbitals or charges to order, or atoms to pair.", "The remaining notes are on the crystal's structure and ground state.", "r²SCAN can give a metal moments that are too large, or that the real one lacks, and can choose the wrong order."], "structure": {"cell": {"a": 6.875, "c": 17.444}, "sites": [["Ni", "6c", 0, 0, 0.1585], ["Cr", "6c", 0, 0, 0.3434], ["Te", "18f", 0.0114, 0.3535, 0.4188]], "relaxed_in": "r²SCAN", "starting_structure": "a calculated one from the Alexandria database"}, "values": {"band_gap_eV": 0.0}, "ground_state": {"method": "r²SCAN", "program": "dft", "energy_above_hull_meV_per_atom": 92, "band_gap_eV": 0.0, "band_gap_with_spin_orbit_eV": 0.0, "magnetic_order": "ferromagnetic"}, "notes_on_the_results": {"notes": ["Neither spin has a gap at the Fermi level in HSE06."]}, "run_times": {"this_property": ["HSE06 single point with band energies, 2 runs (10 atoms, 4×4×4 k-mesh, bands at 9 k-points, spin-polarised): 70 s to 1.7 min each on 16 vCPUs.", "PBEsol+U single point, 6 runs (10 atoms, 16 k-points, spin-polarised): 8 to 27 s each on 4 vCPUs (Intel Xeon), summing to 1.9 min.", "PBEsol+U search for the lowest filling of the orbitals (10 atoms, 16 k-points, spin-polarised, light settings): 14 s on 4 vCPUs (Intel Xeon).", "Together these used 55 vCPU-minutes."]}}